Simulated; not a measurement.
{"formula": "Ca4Cu2Ga3", "space_group": "C2/m", "property": "optical response and colour of a metal", "method": {"name": "r²SCAN", "program": "dft", "known_error": "In our tests on 21 metals, its reflectance near 633 nm missed the measured one by 4 percentage points in the median, but by 19 to 28 in copper, TiN and AuAl₂, and in an earlier test by 38 in VN."}, "notes": ["The spectrum is that of independent particles, without local fields or spin–orbit coupling. The free electrons' damping isn't calculated, but taken as 0.1 eV. The transitions between bands are smeared by 0.1 eV, and their lifetimes, which would smooth peaks and dips, are left out.", "A reflectance is a flat surface's at normal incidence, and the colour is that of its mirror reflection in daylight. They and ε are means over polarisations. The film is free-standing and has that mean ε, and the sunlight is AM1.5G. The sphere is far smaller than the wavelength, and a value for a range is a mean over photon energy.", "r²SCAN puts the filled d bands of Cu too high, so any transitions from them begin too low, in a true metal by some tenths of an eV.", "The lowest plasmon is taken as the first energy at which ε₁ rises through zero with an ε₂ under 2, or under 5 if that zero is sharp. The strongest peak of energy loss can lie far higher. Over 8 eV ε₁ often grazes zero, so the plasmon can be many eV wide, and another zero could have counted. Its energy hasn't been tested against measurement."], "values": {"unscreened_plasma_energy_of_free_electrons_eV": 3.49, "least_unscreened_plasma_energy_over_polarisations_eV": 2.9, "polarisation_of_plasmon_and_onset": "in the direction in which the crystal conducts best", "lowest_plasmon_eV": 11.77, "interband_onset_eV": null, "reflectance_percent": {"450 nm": 49, "550 nm": 63, "633 nm": 67, "650 nm": 67}, "permittivity_at_633_nm": {"ε1": -11, "ε2": 13}, "interband_ε2": {"0.5 eV": 87, "0.75 eV": 44, "1 eV": 28, "1.25 eV": 25, "1.5 eV": 21, "2 eV": 12, "3 eV": 6.4, "5 eV": 5.2}, "plasmonic_quality_−ε1/ε2_at_633_nm": 0.81, "colour_CIELAB": {"L*": 83, "a*": -1, "b*": 11, "C*": 11}, "sunlight_absorbed_by_an_opaque_piece_percent": 35, "daylight_through_a_10_nm_film_percent": 38, "width_of_hyperbolic_range_eV": 0.0, "absorption_of_a_small_sphere_in_water_um2_per_um3": {"400 to 700 nm": 30, "700 to 1350 nm": 5.2}, "mean_interband_ε2_from_800_to_2500_nm": 37}, "structure": {"cell": {"a": 15.345, "b": 4.036, "c": 7.165, "beta": 108.24}, "sites": [["Ca", "4i", 0.2333, 0, 0.1867], ["Ca", "4i", 0.4221, 0, 0.6196], ["Cu", "4i", 0.4118, 0, 0.0487], ["Ga", "2a", 0, 0, 0], ["Ga", "4i", 0.0963, 0, 0.7428]], "relaxed_in": "r²SCAN", "starting_structure": "a calculated one from the Alexandria database"}, "ground_state": {"method": "r²SCAN", "program": "dft", "energy_above_hull_meV_per_atom": 97, "magnetic_order": "none"}, "notes_on_the_results": {"notes": ["The free electrons' plasma energy is 3.49 eV (4.2 along b, 3.2 at 19° from c and 2.9 at 37° from a). The plasmon is given for light polarised in the direction in which the crystal conducts best. With the transitions between bands, the lowest plasmon lies at 11.77 eV, where that polarisation's ε₁ rises through zero and ε₂, with the free electrons' part, is 0.38.", "For light polarised in the direction in which the crystal conducts best, the ε₂ of the transitions between bands is already over 1 at 0.3 eV, the lowest energy that is looked at, so no onset is given. A clear window, in which it stays under 1 just above the plasmon, is looked for only where the plasmon lies under 5 eV.", "At 633 nm, depending on the polarisation, the reflectance runs from 65 to 70%, a contrast of 4 points by the unrounded values.", "The absorption of a small sphere of it in water has no strong, clear peak between 0.5 and 5 eV, but rises to 95 μm² per μm³ by 5 eV. The sphere's plasmon needs ε₁ near −3.5 and a small ε₂.", "From 0.83 eV to 1.39 eV, ε₁ is negative for one polarisation and positive for another. But to count as hyperbolic it has to be larger in size than ε₂ in both, and no such range is 0.05 eV wide. Within that stretch it comes nearest at 0.96 eV, where ε is −43 + 31i along b and 8.0 + 29i at 50° from a."]}, "run_times": {"this_property": ["r²SCAN single point with independent-particle optics (9 atoms, 288 k-points, 140 bands, k·p interpolation between the k-points): 2.1 min on 4 vCPUs (AMD EPYC)."]}}